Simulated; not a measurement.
{"formula": "AgPtAuO4", "space_group": "Imma", "property": "optical response and colour of a metal", "method": {"name": "r²SCAN", "program": "dft", "known_error": "In our tests on 21 metals, its reflectance near 633 nm missed the measured one by 4 percentage points in the median, but by 19 to 28 in copper, TiN and AuAl₂, and in an earlier test by 38 in VN."}, "notes": ["The spectrum is that of independent particles, without local fields or spin–orbit coupling. The free electrons' damping isn't calculated, but taken as 0.1 eV. The transitions between bands are smeared by 0.1 eV, and their lifetimes, which would smooth peaks and dips, are left out.", "A reflectance is a flat surface's at normal incidence, and the colour is that of its mirror reflection in daylight. They and ε are means over polarisations. The film is free-standing and has that mean ε, and the sunlight is AM1.5G. The sphere is far smaller than the wavelength, and a value for a range is a mean over photon energy. The dip is the lowest clear local minimum from 390 to 750 nm, and its place is only rough.", "The remaining notes are on the crystal's structure and ground state.", "r²SCAN puts Cu's and Ag's filled d levels too high, so such a compound's gap is typically 0.8 to 1.5 eV too narrow, and can close."], "caution": "Some of these results are doubtful; see the notes after them.", "values": {"unscreened_plasma_energy_of_free_electrons_eV": null, "polarisation_of_plasmon_and_onset": "none, as they are those of the mean ε", "lowest_plasmon_eV": null, "interband_onset_eV": null, "reflectance_percent": {"450 nm": 33, "550 nm": 26, "633 nm": 25, "650 nm": 27}, "permittivity_at_633_nm": {"ε1": 5.9, "ε2": 4.9}, "dip_in_reflectance": {"wavelength_nm": 590, "reflectance_percent": 23}, "interband_ε2": {"0.5 eV": 7.3, "0.75 eV": 6.2, "1 eV": 4.6, "1.25 eV": 3.8, "1.5 eV": 6.7, "2 eV": 4.4, "3 eV": 8.1, "5 eV": 4.8}, "colour_CIELAB": {"L*": 58, "a*": 1, "b*": -9, "C*": 9}, "sunlight_absorbed_by_an_opaque_piece_percent": 71, "daylight_through_a_10_nm_film_percent": 61, "width_of_hyperbolic_range_eV": 0.0, "absorption_of_a_small_sphere_in_water_um2_per_um3": {"400 to 700 nm": 9.8, "700 to 1350 nm": 4.3}, "mean_interband_ε2_from_800_to_2500_nm": 5.6}, "structure": {"cell": {"a": 5.964, "b": 6.206, "c": 10.301}, "sites": [["Ag", "4e", 0, 0.25, 0.6565], ["Pt", "4a", 0, 0, 0], ["Au", "4c", 0.25, 0.25, 0.25], ["O", "8h", 0, 0.0398, 0.1932], ["O", "8i", 0.2155, 0.25, 0.9841]], "relaxed_in": "r²SCAN", "starting_structure": "a calculated one from the Alexandria database"}, "ground_state": {"method": "r²SCAN", "program": "dft", "energy_above_hull_meV_per_atom": 97, "magnetic_order": "none"}, "notes_on_the_results": {"notes": ["In this method it is a semimetal, whose few free carriers depend on how the Fermi level is smeared. Their plasma energy comes out about 0.4 eV (0.4 along a, 0.6 along b and 0.2 along c), which is too rough to count as a value, and the plasmon gets none either.", "Up to 8 eV, the mean ε₂ of the transitions between bands has 5 peaks, of which the lowest in energy and the most prominent are 8.6 at 0.6 eV, 7.8 at 1.6 eV, 8.3 at 2.9 eV and 6.9 at 4.0 eV. It is already over 1 at 0.3 eV, the lowest energy that is looked at, so no onset is given.", "At 633 nm, depending on the polarisation, it reflects 23% along a, 26% along b and 28% along c, a contrast of 5 points.", "Between 0.5 and 5 eV, a small sphere of it in water absorbs with its most prominent peak at 1.96 eV, where its cross-section for each volume is 9.1 μm² per μm³ and ε is 5.1 + 5.5i for the polarisation that absorbs most. By 5 eV that cross-section has risen further, to 38. The sphere's plasmon needs ε₁ near −3.5 and a small ε₂.", "From 7.23 eV to 8 eV, the highest that is looked at, ε₁ is negative for one polarisation and positive for another, and that is the widest of several such stretches. But to count as hyperbolic it has to be larger in size than ε₂ in both, and no such range is 0.05 eV wide. Within that stretch it comes nearest at 7.76 eV, where ε is −0.44 + 4.0i along a, −0.59 + 2.9i along b and 3.4 + 2.7i along c."]}, "run_times": {"this_property": ["r²SCAN single point with independent-particle optics (14 atoms, 300 k-points, 150-point k-mesh for the optics, 150 bands, k·p interpolation between the k-points): 68 s on 4 vCPUs (AMD EPYC)."]}}